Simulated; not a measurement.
{"formula": "Rb2Li2US4", "space_group": "C2/m", "property": "effective masses", "method": {"name": "r²SCAN+rVV10 without spin–orbit coupling or phonons, as the bare bands' conductivity masses, averaged over each edge's carriers at 300 K", "program": "The DFT code and BoltzTraP2 26.3.1"}, "notes": ["A carrier's mass is the harmonic mean over directions.", "The distance to the next band is the least at one k-point, among the states within 0.1 eV of the edge.", "The masses are averaged over magnetic domains.", "The moments are held in their order, which a real crystal may have lost at 300 K. Another order, even of nearly the same energy, can halve or double a heavy mass.", "Values are capped at 50 mₑ. A heavier mass is only rough, and the interpolation's noise can make it far too light.", "The magnetic cell is 4 times as large as the crystal's primitive cell. That folds the bands, so the next band can be the same one, brought from another wavevector.", "In reality an actinide's 5f bands are much changed by spin–orbit coupling and by correlation, which are left out, so the figures for any edge that is made of them are only a rough guide.", "The remaining notes are on the crystal's structure and ground state.", "A partly filled 5f shell has several states in r²SCAN, and a calculation can end in one that is up to 0.1 eV per atom above the lowest, with another gap and another ranking of the magnetic orders.", "The ground state's moments on uranium are the spins alone, without the orbital moments that spin–orbit coupling brings. The real moments on uranium, and their order, may be quite different, or they may vanish.", "r²SCAN puts the filled 5f levels of uranium too high and the empty ones too low, so the real gap may be much wider than r²SCAN's.", "With spin–orbit coupling a gap in r²SCAN+rVV10 is usually too narrow, so it needn't be nearer the real one than the gap without.", "r²SCAN+rVV10 can choose the wrong magnetic order, or give one to a crystal that really has none."], "caution": "Some of these results are doubtful; see the notes after them.", "values": {"electron_mass_mₑ": 34, "electron_masses_by_direction_mₑ": {"at 5° from a": 16, "at 5° from the normal to the ab plane": 45, "along b": "over 50"}, "electron_density_of_states_mass_mₑ": 11, "effective_density_of_conduction_states_at_300_K_per_cm3": 8.5e+20, "distance_to_the_next_conduction_band_of_its_spin_eV": 0.07, "hole_mass_mₑ": "over 50", "hole_masses_by_direction_mₑ": {"at 18° from c": "over 50", "at 18° from the normal to the bc plane": "over 50", "along b": "over 50"}, "hole_density_of_states_mass_mₑ": 20, "effective_density_of_valence_states_at_300_K_per_cm3": 2.2e+21, "distance_to_the_next_valence_band_of_its_spin_eV": 0.0}, "structure": {"cell": {"a": 14.838, "b": 4.121, "c": 7.611, "beta": 109.72}, "sites": [["Rb", "4i", 0.1376, 0, 0.5626], ["Li", "4i", 0.3182, 0, 0.0128], ["U", "2a", 0, 0, 0], ["S", "4i", 0.1927, 0, 0.1587], ["S", "4i", 0.4823, 0, 0.2259]], "relaxed_in": "r²SCAN+rVV10", "starting_structure": "a calculated one from the Alexandria database"}, "ground_state": {"method": "r²SCAN+rVV10", "program": "dft", "energy_above_hull_meV_per_atom": 0, "magnetic_order": "antiferromagnetic"}, "notes_on_the_results": {"notes": ["Electrons: 16.2 mₑ at 5° from a, 44.8 at 5° from the normal to the ab plane and 190 along b, with a harmonic mean of 33.7. Their density-of-states mass, with all bands and valleys, is 10.5 mₑ. At the edge's own wavevector, the next band of its spin lies 0.08 eV higher. Among the states within 0.1 eV of the edge, that vertical distance falls to about 0.07 eV.", "Holes: 68 mₑ at 18° from c, 160 at 18° from the normal to the bc plane and 190 along b, with a harmonic mean of 110. Their density-of-states mass, with all bands and valleys, is 19.9 mₑ. Two bands of one spin meet at the edge, to within 5 meV.", "HSE06 puts a band edge in another valley, so the masses may differ from these.", "The gap of these bands, 0.99 eV, is well under HSE06's, 2.86, so their edges may be other states than the real ones, or have other shapes."], "on_the_method": {"known_error": "We have no test on magnets or on bands as narrow as its electrons' and holes', whose masses depend strongly on the functional, and whose real carriers often hop as small polarons."}}, "run_times": {"this_property": ["r²SCAN+rVV10 single point with band energies, 5 runs (36 atoms, 50 k-points, spin-polarised): from 62 s (bands at 2 k-points) to 4.8 min (bands at 320 k-points) on 16 vCPUs, summing to 14 min.", "BoltzTraP2, band interpolation and Boltzmann transport (36 atoms, 20 bands, 87 irreducible k-points): 6 s on 4 vCPUs (Intel Xeon).", "Together these used 3.7 vCPU-hours."]}}